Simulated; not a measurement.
{"formula": "MgInGaF6", "space_group": "P312", "property": "surface energy and band edges", "of": {"face": "(1 0 -1 2)", "terminations": ["half a plane of InF2, with F at 0.62 Å beneath it as cut", "half a plane of InF2, with F at 0.63 Å and MgF at 0.79 Å beneath it as cut"]}, "method": {"name": "r²SCAN on a slab", "program": "dft"}, "notes": ["The cut leaves half of one plane on each side, and a face that ends in a whole plane can have very different values.", "The cut breaks 8.9 In–F (2.76 Å), 1.8 Ga–F (1.90 Å) and 1.8 Mg–F (1.99 Å) bonds per nm², for the two new faces together.", "The slab's two sides differ, so its energy and stress are their means, and any pair of numbers is in the order of the terminations.", "The slab is bare and stoichiometric. A learned potential (PET-OMat) chose its cut.", "The remaining notes are on the crystal's structure and ground state.", "The gap of a halide in r²SCAN is typically 25 to 35% too narrow, by our tests."], "caution": "Some of these results are doubtful; see the notes after them.", "values": {"mean_surface_energy_J_per_m2": null, "ionisation_energy_eV": null, "electron_affinity_eV": null}, "structure": {"cell": {"a": 5.213, "c": 5.99}, "sites": [["Mg", "1a", 0, 0, 0], ["In", "1d", "1/3", "2/3", 0.5], ["Ga", "1e", "2/3", "1/3", 0], ["F", "6l", 0.3464, 0.0515, 0.823]], "relaxed_in": "r²SCAN", "starting_structure": "a calculated one from the Alexandria database", "slab": {"atoms": 144, "thickness_A": 20.0, "surface_cell": {"a": 10.43, "b": 10.84, "gamma": 90.0}}}, "ground_state": {"method": "r²SCAN", "program": "dft", "energy_above_hull_meV_per_atom": 34, "magnetic_order": "none"}, "notes_on_the_results": {"notes": ["As cut, the slab has an electric field inside, from a polar cut or from charge that passes between its sides, and it wasn't relaxed. Another termination of this face needn't have one. Such a field tilts a slab's levels, and makes its energy depend on its thickness. So its figures are unreliable, and none is given as a value."], "on_the_method": {"known_error": "None applies, since it gives no value."}}, "run_times": {"this_property": ["The learned potential PET-OMat, first guess at the structure, which DFT may not use (9 atoms): 11 s on 4 vCPUs (AMD EPYC).", "The learned potential PET-OMat, screening and relaxations of candidate slabs, 4 runs (at most 128 atoms): from 80 s (1 face) to 5.4 min (13 faces) on 16 vCPUs, summing to 11 min.", "r²SCAN relaxation in a fixed cell, 7 runs (cell with vacuum): from 21 s (36 atoms, 6 k-points, 6 steps) to 74 s (108 atoms, 4 k-points, 7 steps) on 16 vCPUs (AMD EPYC), summing to 5.1 min.", "r²SCAN single point, 10 runs (cell with vacuum): from 7 s (72 atoms, 2 k-points) to 2.0 min (144 atoms, 4 k-points) on 16 vCPUs, summing to 5.4 min.", "r²SCAN single point, 5 runs: from 11 s (9 atoms, 120 k-points) to 31 s (36 atoms, 6 k-points, cell with vacuum) on 4 vCPUs (AMD EPYC), summing to 95 s.", "r²SCAN single point with band energies, 3 runs (cell with vacuum): from 49 s (54 atoms, 12 k-points, bands at 18 k-points) to 2.2 min (108 atoms, 6 k-points, bands at 12 k-points) on 16 vCPUs (AMD EPYC), summing to 4.1 min.", "r²SCAN single point with band energies (9 atoms, 4×4×4 k-mesh, bands at 1 k-point): 6 s on 4 vCPUs (AMD EPYC).", "HSE06 single point with band energies (9 atoms, 4×4×4 k-mesh, bands at 1 k-point): 16 s on 16 vCPUs (AMD EPYC).", "HSE06 single point, 3 runs (cell with vacuum): from 69 s (36 atoms, 6 k-points) to 85 s (54 atoms, 6 k-points) on 16 vCPUs (AMD EPYC), summing to 3.8 min.", "Together these used 7.9 vCPU-hours.", "These runs were for 5 cuts of its faces together."]}}